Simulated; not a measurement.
{"formula": "SrGeO3", "space_group": "P-1", "property": "infrared spectrum", "method": {"name": "r²SCAN, from the harmonic vibrations at Γ and the Born charges", "program": "dft", "known_error": "In our tests of r²SCAN on 200 measured infrared and Raman lines of 41 crystals, half of the frequencies were within 1.6% and nine in ten within 7%, soft ones worst, but no intensity was compared with a measurement."}, "notes": ["By symmetry, the optical modes are 90Ag, seen in Raman spectra alone; and 87Au, seen in infrared spectra alone.", "Only a few kinds of bond are examined in naming a mode's motion, so it may also stretch others.", "The lines are at their harmonic, transverse frequencies. Stability away from Γ wasn't calculated. Intensities are areas, averaged over directions and for a mole of the formula as it's written. A relative one has the largest as 100, and is null where symmetry forbids the line. Only the main shares of the kinetic energy are given.", "The remaining notes are on the crystal's structure and ground state.", "The gap in r²SCAN is typically 20 to 30% too narrow, by our tests."], "values": {"infrared_active_lines": 87, "strongest_line_cm-1": 757, "its_intensity_km_per_mol": 349, "total_intensity_km_per_mol": 2515, "highest_polar_longitudinal_frequency_cm-1": 856, "lines": [{"frequency_cm-1": 51, "symmetry": "Ag", "relative_intensity": null, "raman_active": true, "kinetic_energy": "Sr 49%, Ge 31%, O 20%"}, {"frequency_cm-1": 56, "symmetry": "Au", "relative_intensity": 0, "raman_active": false, "kinetic_energy": "O 40%, Sr 39%, Ge 21%"}, {"frequency_cm-1": 56, "symmetry": "Ag", "relative_intensity": null, "raman_active": true, "kinetic_energy": "Sr 37%, Ge 34%, O 29%"}, {"frequency_cm-1": 64, "symmetry": "Au", "relative_intensity": 0, "raman_active": false, "kinetic_energy": "O 37%, Sr 32%, Ge 31%"}, {"frequency_cm-1": 69, "symmetry": "Ag", "relative_intensity": null, "raman_active": true, "kinetic_energy": "Ge 39%, O 39%, Sr 21%", "motion": "shifts Ge₃O₉ groups"}, {"frequency_cm-1": 72, "symmetry": "Ag", "relative_intensity": null, "raman_active": true, "kinetic_energy": "Sr 45%, Ge 35%, O 20%"}, {"frequency_cm-1": 73, "symmetry": "Au", "relative_intensity": 1, "raman_active": false, "kinetic_energy": "Sr 60%, Ge 21%, O 19%"}, {"frequency_cm-1": 78, "symmetry": "Ag", "relative_intensity": null, "raman_active": true, "kinetic_energy": "O 44%, Sr 36%, Ge 20%"}, {"frequency_cm-1": 79, "symmetry": "Ag", "relative_intensity": null, "raman_active": true, "kinetic_energy": "Sr 48%, Ge 32%, O 21%"}, {"frequency_cm-1": 81, "symmetry": "Ag", "relative_intensity": null, "raman_active": true, "kinetic_energy": "Sr 44%, O 28%, Ge 28%"}, {"frequency_cm-1": 85, "symmetry": "Au", "relative_intensity": 0, "raman_active": false, "kinetic_energy": "Sr 59%, Ge 22%, O 18%"}, {"frequency_cm-1": 88, "symmetry": "Ag", "relative_intensity": null, "raman_active": true, "kinetic_energy": "Sr 49%, Ge 34%, O 18%"}, {"frequency_cm-1": 88, "symmetry": "Au", "relative_intensity": 0, "raman_active": false, "kinetic_energy": "Sr 40%, Ge 35%, O 25%"}, {"frequency_cm-1": 92, "symmetry": "Ag", "relative_intensity": null, "raman_active": true, "kinetic_energy": "Sr 69%, Ge 19%"}, {"frequency_cm-1": 94, "symmetry": "Au", "relative_intensity": 0, "raman_active": false, "kinetic_energy": "Sr 62%, Ge 22%, O 16%"}, {"frequency_cm-1": 97, "symmetry": "Ag", "relative_intensity": null, "raman_active": true, "kinetic_energy": "Sr 45%, Ge 31%, O 24%"}, {"frequency_cm-1": 98, "symmetry": "Au", "relative_intensity": 3, "raman_active": false, "kinetic_energy": "Sr 49%, O 27%, Ge 24%"}, {"frequency_cm-1": 100, "symmetry": "Au", "relative_intensity": 2, "raman_active": false, "kinetic_energy": "Sr 48%, Ge 26%, O 26%"}, {"frequency_cm-1": 102, "symmetry": "Au", "relative_intensity": 1, "raman_active": false, "kinetic_energy": "Sr 70%, O 18%"}, {"frequency_cm-1": 103, "symmetry": "Ag", "relative_intensity": null, "raman_active": true, "kinetic_energy": "Sr 59%, Ge 22%, O 19%"}, {"frequency_cm-1": 103, "symmetry": "Au", "relative_intensity": 0, "raman_active": false, "kinetic_energy": "Sr 53%, Ge 26%, O 21%"}, {"frequency_cm-1": 106, "symmetry": "Au", "relative_intensity": 0, "raman_active": false, "kinetic_energy": "Sr 47%, Ge 28%, O 25%"}, {"frequency_cm-1": 108, "symmetry": "Ag", "relative_intensity": null, "raman_active": true, "kinetic_energy": "Sr 65%, Ge 21%"}, {"frequency_cm-1": 112, "symmetry": "Au", "relative_intensity": 3, "raman_active": false, "kinetic_energy": "Sr 48%, O 30%, Ge 22%"}, {"frequency_cm-1": 113, "symmetry": "Ag", "relative_intensity": null, "raman_active": true, "kinetic_energy": "Sr 43%, Ge 31%, O 26%"}, {"frequency_cm-1": 117, "symmetry": "Au", "relative_intensity": 0, "raman_active": false, "kinetic_energy": "Sr 62%, Ge 21%, O 17%"}, {"frequency_cm-1": 117, "symmetry": "Ag", "relative_intensity": null, "raman_active": true, "kinetic_energy": "Sr 60%, O 23%, Ge 16%"}, {"frequency_cm-1": 120, "symmetry": "Ag", "relative_intensity": null, "raman_active": true, "kinetic_energy": "Sr 68%, O 16%, Ge 16%"}, {"frequency_cm-1": 121, "symmetry": "Ag", "relative_intensity": null, "raman_active": true, "kinetic_energy": "Sr 55%, Ge 23%, O 22%"}, {"frequency_cm-1": 123, "symmetry": "Au", "relative_intensity": 3, "raman_active": false, "kinetic_energy": "Sr 51%, O 26%, Ge 22%"}, {"frequency_cm-1": 125, "symmetry": "Ag", "relative_intensity": null, "raman_active": true, "kinetic_energy": "Sr 59%, Ge 21%, O 20%"}, {"frequency_cm-1": 125, "symmetry": "Au", "relative_intensity": 0, "raman_active": false, "kinetic_energy": "Sr 56%, O 26%, Ge 18%"}, {"frequency_cm-1": 125, "symmetry": "Ag", "relative_intensity": null, "raman_active": true, "kinetic_energy": "Sr 48%, Ge 26%, O 26%"}, {"frequency_cm-1": 126, "symmetry": "Ag", "relative_intensity": null, "raman_active": true, "kinetic_energy": "Sr 77%"}, {"frequency_cm-1": 127, "symmetry": "Au", "relative_intensity": 2, "raman_active": false, "kinetic_energy": "Sr 57%, Ge 23%, O 21%"}, {"frequency_cm-1": 132, "symmetry": "Au", "relative_intensity": 5, "raman_active": false, "kinetic_energy": "Sr 58%, Ge 21%, O 21%"}, {"frequency_cm-1": 133, "symmetry": "Ag", "relative_intensity": null, "raman_active": true, "kinetic_energy": "Sr 48%, O 31%, Ge 21%"}, {"frequency_cm-1": 134, "symmetry": "Au", "relative_intensity": 12, "raman_active": false, "kinetic_energy": "Sr 48%, O 30%, Ge 22%"}, {"frequency_cm-1": 136, "symmetry": "Ag", "relative_intensity": null, "raman_active": true, "kinetic_energy": "Sr 86%"}, {"frequency_cm-1": 136, "symmetry": "Au", "relative_intensity": 3, "raman_active": false, "kinetic_energy": "Sr 58%, Ge 21%, O 21%"}, {"frequency_cm-1": 139, "symmetry": "Au", "relative_intensity": 0, "raman_active": false, "kinetic_energy": "Sr 65%, Ge 20%"}, {"frequency_cm-1": 141, "symmetry": "Ag", "relative_intensity": null, "raman_active": true, "kinetic_energy": "Sr 54%, O 25%, Ge 21%"}, {"frequency_cm-1": 150, "symmetry": "Ag", "relative_intensity": null, "raman_active": true, "kinetic_energy": "Sr 57%, O 24%, Ge 18%"}, {"frequency_cm-1": 152, "symmetry": "Au", "relative_intensity": 0, "raman_active": false, "kinetic_energy": "Sr 54%, Ge 29%, O 17%"}, {"frequency_cm-1": 153, "symmetry": "Ag", "relative_intensity": null, "raman_active": true, "kinetic_energy": "Sr 50%, O 27%, Ge 24%"}, {"frequency_cm-1": 154, "symmetry": "Ag", "relative_intensity": null, "raman_active": true, "kinetic_energy": "Sr 43%, O 35%, Ge 22%"}, {"frequency_cm-1": 159, "symmetry": "Ag", "relative_intensity": null, "raman_active": true, "kinetic_energy": "Sr 43%, O 30%, Ge 27%"}, {"frequency_cm-1": 161, "symmetry": "Au", "relative_intensity": 2, "raman_active": false, "kinetic_energy": "Sr 70%, O 17%"}, {"frequency_cm-1": 162, "symmetry": "Au", "relative_intensity": 5, "raman_active": false, "kinetic_energy": "Sr 47%, Ge 29%, O 24%"}, {"frequency_cm-1": 163, "symmetry": "Ag", "relative_intensity": null, "raman_active": true, "kinetic_energy": "Sr 54%, O 25%, Ge 22%"}, {"frequency_cm-1": 164, "symmetry": "Au", "relative_intensity": 12, "raman_active": false, "kinetic_energy": "Sr 50%, O 33%, Ge 17%"}, {"frequency_cm-1": 167, "symmetry": "Au", "relative_intensity": 9, "raman_active": false, "kinetic_energy": "Sr 52%, O 33%, Ge 16%"}, {"frequency_cm-1": 170, "symmetry": "Ag", "relative_intensity": null, "raman_active": true, "kinetic_energy": "Sr 48%, O 32%, Ge 20%"}, {"frequency_cm-1": 170, "symmetry": "Au", "relative_intensity": 0, "raman_active": false, "kinetic_energy": "Sr 65%, Ge 18%, O 17%"}, {"frequency_cm-1": 177, "symmetry": "Ag", "relative_intensity": null, "raman_active": true, "kinetic_energy": "Sr 47%, Ge 29%, O 24%"}, {"frequency_cm-1": 180, "symmetry": "Ag", "relative_intensity": null, "raman_active": true, "kinetic_energy": "Sr 59%, O 36%"}, {"frequency_cm-1": 182, "symmetry": "Au", "relative_intensity": 1, "raman_active": false, "kinetic_energy": "O 55%, Ge 26%, Sr 18%", "motion": "bends Ge₃O₉ groups"}, {"frequency_cm-1": 185, "symmetry": "Ag", "relative_intensity": null, "raman_active": true, "kinetic_energy": "O 44%, Ge 34%, Sr 22%", "motion": "bends Ge₃O₉ groups"}, {"frequency_cm-1": 186, "symmetry": "Au", "relative_intensity": 0, "raman_active": false, "kinetic_energy": "O 50%, Sr 35%", "motion": "bends Ge₃O₉ groups"}, {"frequency_cm-1": 188, "symmetry": "Au", "relative_intensity": 3, "raman_active": false, "kinetic_energy": "O 45%, Ge 30%, Sr 25%"}, {"frequency_cm-1": 194, "symmetry": "Ag", "relative_intensity": null, "raman_active": true, "kinetic_energy": "O 53%, Ge 31%, Sr 16%", "motion": "bends Ge₃O₉ groups"}, {"frequency_cm-1": 198, "symmetry": "Au", "relative_intensity": 0, "raman_active": false, "kinetic_energy": "Sr 39%, O 31%, Ge 30%"}, {"frequency_cm-1": 201, "symmetry": "Ag", "relative_intensity": null, "raman_active": true, "kinetic_energy": "O 58%, Ge 31%", "motion": "bends Ge₃O₉ groups"}, {"frequency_cm-1": 202, "symmetry": "Au", "relative_intensity": 5, "raman_active": false, "kinetic_energy": "O 53%, Ge 33%", "motion": "bends Ge₃O₉ groups"}, {"frequency_cm-1": 204, "symmetry": "Ag", "relative_intensity": null, "raman_active": true, "kinetic_energy": "O 39%, Sr 32%, Ge 29%"}, {"frequency_cm-1": 204, "symmetry": "Au", "relative_intensity": 2, "raman_active": false, "kinetic_energy": "O 70%, Ge 21%", "motion": "bends Ge₃O₉ groups"}, {"frequency_cm-1": 210, "symmetry": "Au", "relative_intensity": 2, "raman_active": false, "kinetic_energy": "O 50%, Ge 31%, Sr 19%", "motion": "bends Ge₃O₉ groups"}, {"frequency_cm-1": 210, "symmetry": "Ag", "relative_intensity": null, "raman_active": true, "kinetic_energy": "Ge 45%, O 38%, Sr 16%", "motion": "bends Ge₃O₉ groups"}, {"frequency_cm-1": 211, "symmetry": "Au", "relative_intensity": 0, "raman_active": false, "kinetic_energy": "O 48%, Ge 45%", "motion": "bends Ge₃O₉ groups"}, {"frequency_cm-1": 213, "symmetry": "Ag", "relative_intensity": null, "raman_active": true, "kinetic_energy": "O 42%, Ge 40%, Sr 18%", "motion": "bends Ge₃O₉ groups"}, {"frequency_cm-1": 219, "symmetry": "Ag", "relative_intensity": null, "raman_active": true, "kinetic_energy": "Ge 51%, O 39%", "motion": "bends Ge₃O₉ groups"}, {"frequency_cm-1": 222, "symmetry": "Ag", "relative_intensity": null, "raman_active": true, "kinetic_energy": "O 63%, Ge 27%", "motion": "bends Ge₃O₉ groups"}, {"frequency_cm-1": 223, "symmetry": "Au", "relative_intensity": 2, "raman_active": false, "kinetic_energy": "Ge 44%, O 40%, Sr 16%", "motion": "bends Ge₃O₉ groups"}, {"frequency_cm-1": 224, "symmetry": "Au", "relative_intensity": 4, "raman_active": false, "kinetic_energy": "O 58%, Ge 32%", "motion": "bends Ge₃O₉ groups"}, {"frequency_cm-1": 231, "symmetry": "Ag", "relative_intensity": null, "raman_active": true, "kinetic_energy": "O 59%, Ge 32%", "motion": "bends Ge₃O₉ groups"}, {"frequency_cm-1": 239, "symmetry": "Ag", "relative_intensity": null, "raman_active": true, "kinetic_energy": "O 55%, Ge 23%, Sr 22%", "motion": "bends Ge₃O₉ groups"}, {"frequency_cm-1": 240, "symmetry": "Au", "relative_intensity": 0, "raman_active": false, "kinetic_energy": "O 85%", "motion": "bends Ge₃O₉ groups"}, {"frequency_cm-1": 241, "symmetry": "Au", "relative_intensity": 0, "raman_active": false, "kinetic_energy": "O 83%", "motion": "bends Ge₃O₉ groups"}, {"frequency_cm-1": 244, "symmetry": "Au", "relative_intensity": 13, "raman_active": false, "kinetic_energy": "O 62%, Ge 20%, Sr 18%", "motion": "bends Ge₃O₉ groups"}, {"frequency_cm-1": 253, "symmetry": "Ag", "relative_intensity": null, "raman_active": true, "kinetic_energy": "O 84%", "motion": "bends Ge₃O₉ groups"}, {"frequency_cm-1": 261, "symmetry": "Ag", "relative_intensity": null, "raman_active": true, "kinetic_energy": "O 81%", "motion": "bends Ge₃O₉ groups"}, {"frequency_cm-1": 263, "symmetry": "Au", "relative_intensity": 4, "raman_active": false, "kinetic_energy": "O 80%, Ge 16%", "motion": "bends Ge₃O₉ groups"}, {"frequency_cm-1": 273, "symmetry": "Ag", "relative_intensity": null, "raman_active": true, "kinetic_energy": "O 81%", "motion": "bends Ge₃O₉ groups"}, {"frequency_cm-1": 277, "symmetry": "Au", "relative_intensity": 0, "raman_active": false, "kinetic_energy": "O 71%, Ge 27%", "motion": "bends Ge₃O₉ groups"}, {"frequency_cm-1": 278, "symmetry": "Ag", "relative_intensity": null, "raman_active": true, "kinetic_energy": "O 83%", "motion": "bends Ge₃O₉ groups"}, {"frequency_cm-1": 282, "symmetry": "Ag", "relative_intensity": null, "raman_active": true, "kinetic_energy": "O 71%, Ge 27%", "motion": "bends Ge₃O₉ groups"}, {"frequency_cm-1": 283, "symmetry": "Au", "relative_intensity": 0, "raman_active": false, "kinetic_energy": "O 71%, Ge 23%", "motion": "bends Ge₃O₉ groups"}, {"frequency_cm-1": 286, "symmetry": "Au", "relative_intensity": 4, "raman_active": false, "kinetic_energy": "O 88%", "motion": "bends Ge₃O₉ groups"}, {"frequency_cm-1": 287, "symmetry": "Ag", "relative_intensity": null, "raman_active": true, "kinetic_energy": "O 82%, Ge 17%", "motion": "bends Ge₃O₉ groups"}, {"frequency_cm-1": 289, "symmetry": "Ag", "relative_intensity": null, "raman_active": true, "kinetic_energy": "O 73%, Ge 25%", "motion": "bends Ge₃O₉ groups"}, {"frequency_cm-1": 289, "symmetry": "Au", "relative_intensity": 8, "raman_active": false, "kinetic_energy": "O 73%, Ge 24%", "motion": "bends Ge₃O₉ groups"}, {"frequency_cm-1": 290, "symmetry": "Au", "relative_intensity": 12, "raman_active": false, "kinetic_energy": "O 70%, Ge 27%", "motion": "bends Ge₃O₉ groups"}, {"frequency_cm-1": 295, "symmetry": "Au", "relative_intensity": 10, "raman_active": false, "kinetic_energy": "O 72%, Ge 26%", "motion": "bends Ge₃O₉ groups"}, {"frequency_cm-1": 295, "symmetry": "Ag", "relative_intensity": null, "raman_active": true, "kinetic_energy": "O 78%, Ge 19%", "motion": "bends Ge₃O₉ groups"}, {"frequency_cm-1": 296, "symmetry": "Ag", "relative_intensity": null, "raman_active": true, "kinetic_energy": "O 85%", "motion": "bends Ge₃O₉ groups"}, {"frequency_cm-1": 298, "symmetry": "Au", "relative_intensity": 1, "raman_active": false, "kinetic_energy": "O 88%", "motion": "bends Ge₃O₉ groups"}, {"frequency_cm-1": 301, "symmetry": "Ag", "relative_intensity": null, "raman_active": true, "kinetic_energy": "O 79%, Ge 17%", "motion": "bends Ge₃O₉ groups"}, {"frequency_cm-1": 304, "symmetry": "Ag", "relative_intensity": null, "raman_active": true, "kinetic_energy": "O 79%, Ge 17%", "motion": "bends Ge₃O₉ groups"}, {"frequency_cm-1": 305, "symmetry": "Au", "relative_intensity": 12, "raman_active": false, "kinetic_energy": "O 83%, Ge 15%", "motion": "bends Ge₃O₉ groups"}, {"frequency_cm-1": 310, "symmetry": "Au", "relative_intensity": 14, "raman_active": false, "kinetic_energy": "O 84%", "motion": "bends Ge₃O₉ groups"}, {"frequency_cm-1": 312, "symmetry": "Ag", "relative_intensity": null, "raman_active": true, "kinetic_energy": "O 87%", "motion": "bends Ge₃O₉ groups"}, {"frequency_cm-1": 316, "symmetry": "Au", "relative_intensity": 36, "raman_active": false, "kinetic_energy": "O 85%", "motion": "bends Ge₃O₉ groups"}, {"frequency_cm-1": 317, "symmetry": "Ag", "relative_intensity": null, "raman_active": true, "kinetic_energy": "O 90%", "motion": "bends Ge₃O₉ groups"}, {"frequency_cm-1": 319, "symmetry": "Ag", "relative_intensity": null, "raman_active": true, "kinetic_energy": "O 85%", "motion": "bends Ge₃O₉ groups"}, {"frequency_cm-1": 319, "symmetry": "Au", "relative_intensity": 3, "raman_active": false, "kinetic_energy": "O 80%, Ge 19%", "motion": "bends Ge₃O₉ groups"}, {"frequency_cm-1": 334, "symmetry": "Au", "relative_intensity": 24, "raman_active": false, "kinetic_energy": "O 81%, Ge 19%", "motion": "bends Ge₃O₉ groups"}, {"frequency_cm-1": 335, "symmetry": "Ag", "relative_intensity": null, "raman_active": true, "kinetic_energy": "O 86%", "motion": "bends Ge₃O₉ groups"}, {"frequency_cm-1": 345, "symmetry": "Ag", "relative_intensity": null, "raman_active": true, "kinetic_energy": "O 85%", "motion": "bends Ge₃O₉ groups"}, {"frequency_cm-1": 346, "symmetry": "Au", "relative_intensity": 3, "raman_active": false, "kinetic_energy": "O 82%, Ge 17%", "motion": "bends Ge₃O₉ groups"}, {"frequency_cm-1": 347, "symmetry": "Ag", "relative_intensity": null, "raman_active": true, "kinetic_energy": "O 85%, Ge 15%", "motion": "bends Ge₃O₉ groups"}, {"frequency_cm-1": 350, "symmetry": "Au", "relative_intensity": 20, "raman_active": false, "kinetic_energy": "O 84%", "motion": "bends Ge₃O₉ groups"}, {"frequency_cm-1": 354, "symmetry": "Au", "relative_intensity": 3, "raman_active": false, "kinetic_energy": "O 83%, Ge 15%", "motion": "bends Ge₃O₉ groups"}, {"frequency_cm-1": 359, "symmetry": "Ag", "relative_intensity": null, "raman_active": true, "kinetic_energy": "O 88%", "motion": "bends Ge₃O₉ groups"}, {"frequency_cm-1": 363, "symmetry": "Ag", "relative_intensity": null, "raman_active": true, "kinetic_energy": "O 76%, Ge 23%", "motion": "bends Ge₃O₉ groups"}, {"frequency_cm-1": 364, "symmetry": "Au", "relative_intensity": 42, "raman_active": false, "kinetic_energy": "O 84%", "motion": "bends Ge₃O₉ groups"}, {"frequency_cm-1": 374, "symmetry": "Au", "relative_intensity": 0, "raman_active": false, "kinetic_energy": "O 76%, Ge 24%", "motion": "bends Ge₃O₉ groups"}, {"frequency_cm-1": 379, "symmetry": "Ag", "relative_intensity": null, "raman_active": true, "kinetic_energy": "O 79%, Ge 21%", "motion": "bends Ge₃O₉ groups"}, {"frequency_cm-1": 382, "symmetry": "Au", "relative_intensity": 3, "raman_active": false, "kinetic_energy": "O 88%", "motion": "bends Ge₃O₉ groups"}, {"frequency_cm-1": 383, "symmetry": "Ag", "relative_intensity": null, "raman_active": true, "kinetic_energy": "O 84%", "motion": "bends Ge₃O₉ groups"}, {"frequency_cm-1": 388, "symmetry": "Au", "relative_intensity": 2, "raman_active": false, "kinetic_energy": "O 90%", "motion": "bends Ge₃O₉ groups"}, {"frequency_cm-1": 388, "symmetry": "Au", "relative_intensity": 1, "raman_active": false, "kinetic_energy": "O 84%", "motion": "bends Ge₃O₉ groups"}, {"frequency_cm-1": 389, "symmetry": "Ag", "relative_intensity": null, "raman_active": true, "kinetic_energy": "O 91%", "motion": "bends Ge₃O₉ groups"}, {"frequency_cm-1": 392, "symmetry": "Ag", "relative_intensity": null, "raman_active": true, "kinetic_energy": "O 85%", "motion": "bends Ge₃O₉ groups"}, {"frequency_cm-1": 393, "symmetry": "Au", "relative_intensity": 1, "raman_active": false, "kinetic_energy": "O 66%, Ge 33%", "motion": "bends Ge₃O₉ groups"}, {"frequency_cm-1": 404, "symmetry": "Ag", "relative_intensity": null, "raman_active": true, "kinetic_energy": "O 72%, Ge 27%", "motion": "bends Ge₃O₉ groups"}, {"frequency_cm-1": 409, "symmetry": "Ag", "relative_intensity": null, "raman_active": true, "kinetic_energy": "O 84%", "motion": "bends Ge₃O₉ groups"}, {"frequency_cm-1": 409, "symmetry": "Au", "relative_intensity": 3, "raman_active": false, "kinetic_energy": "O 90%", "motion": "bends Ge₃O₉ groups"}, {"frequency_cm-1": 423, "symmetry": "Ag", "relative_intensity": null, "raman_active": true, "kinetic_energy": "O 82%, Ge 16%", "motion": "bends Ge₃O₉ groups"}, {"frequency_cm-1": 433, "symmetry": "Au", "relative_intensity": 0, "raman_active": false, "kinetic_energy": "O 85%", "motion": "bends Ge₃O₉ groups"}, {"frequency_cm-1": 530, "symmetry": "Ag", "relative_intensity": null, "raman_active": true, "kinetic_energy": "O 76%, Ge 24%", "motion": "stretches Ge–O"}, {"frequency_cm-1": 531, "symmetry": "Au", "relative_intensity": 25, "raman_active": false, "kinetic_energy": "O 77%, Ge 23%", "motion": "stretches Ge–O"}, {"frequency_cm-1": 545, "symmetry": "Au", "relative_intensity": 29, "raman_active": false, "kinetic_energy": "O 73%, Ge 27%", "motion": "stretches Ge–O"}, {"frequency_cm-1": 551, "symmetry": "Ag", "relative_intensity": null, "raman_active": true, "kinetic_energy": "O 73%, Ge 27%", "motion": "stretches Ge–O"}, {"frequency_cm-1": 553, "symmetry": "Au", "relative_intensity": 2, "raman_active": false, "kinetic_energy": "O 89%", "motion": "stretches Ge–O symmetrically"}, {"frequency_cm-1": 553, "symmetry": "Ag", "relative_intensity": null, "raman_active": true, "kinetic_energy": "O 91%", "motion": "stretches Ge–O symmetrically"}, {"frequency_cm-1": 555, "symmetry": "Au", "relative_intensity": 1, "raman_active": false, "kinetic_energy": "O 78%, Ge 22%", "motion": "stretches Ge–O"}, {"frequency_cm-1": 559, "symmetry": "Ag", "relative_intensity": null, "raman_active": true, "kinetic_energy": "O 87%", "motion": "stretches Ge–O"}, {"frequency_cm-1": 563, "symmetry": "Ag", "relative_intensity": null, "raman_active": true, "kinetic_energy": "O 76%, Ge 23%", "motion": "stretches Ge–O"}, {"frequency_cm-1": 563, "symmetry": "Au", "relative_intensity": 10, "raman_active": false, "kinetic_energy": "O 83%, Ge 17%", "motion": "stretches Ge–O"}, {"frequency_cm-1": 565, "symmetry": "Ag", "relative_intensity": null, "raman_active": true, "kinetic_energy": "O 84%, Ge 16%", "motion": "stretches Ge–O"}, {"frequency_cm-1": 568, "symmetry": "Au", "relative_intensity": 9, "raman_active": false, "kinetic_energy": "O 84%, Ge 16%", "motion": "stretches Ge–O"}, {"frequency_cm-1": 711, "symmetry": "Ag", "relative_intensity": null, "raman_active": true, "kinetic_energy": "O 91%", "motion": "stretches Ge–O antisymmetrically"}, {"frequency_cm-1": 711, "symmetry": "Au", "relative_intensity": 7, "raman_active": false, "kinetic_energy": "O 91%", "motion": "stretches Ge–O antisymmetrically"}, {"frequency_cm-1": 717, "symmetry": "Au", "relative_intensity": 8, "raman_active": false, "kinetic_energy": "O 90%", "motion": "stretches Ge–O antisymmetrically"}, {"frequency_cm-1": 718, "symmetry": "Ag", "relative_intensity": null, "raman_active": true, "kinetic_energy": "O 90%", "motion": "stretches Ge–O antisymmetrically"}, {"frequency_cm-1": 738, "symmetry": "Au", "relative_intensity": 52, "raman_active": false, "kinetic_energy": "O 84%, Ge 16%", "motion": "stretches Ge–O"}, {"frequency_cm-1": 740, "symmetry": "Ag", "relative_intensity": null, "raman_active": true, "kinetic_energy": "O 84%, Ge 16%", "motion": "stretches Ge–O"}, {"frequency_cm-1": 741, "symmetry": "Au", "relative_intensity": 17, "raman_active": false, "kinetic_energy": "O 85%, Ge 15%", "motion": "stretches Ge–O"}, {"frequency_cm-1": 742, "symmetry": "Ag", "relative_intensity": null, "raman_active": true, "kinetic_energy": "O 84%, Ge 16%", "motion": "stretches Ge–O"}, {"frequency_cm-1": 745, "symmetry": "Ag", "relative_intensity": null, "raman_active": true, "kinetic_energy": "O 84%, Ge 16%", "motion": "stretches Ge–O"}, {"frequency_cm-1": 747, "symmetry": "Au", "relative_intensity": 32, "raman_active": false, "kinetic_energy": "O 83%, Ge 17%", "motion": "stretches Ge–O"}, {"frequency_cm-1": 753, "symmetry": "Ag", "relative_intensity": null, "raman_active": true, "kinetic_energy": "O 84%, Ge 16%", "motion": "stretches Ge–O"}, {"frequency_cm-1": 757, "symmetry": "Au", "relative_intensity": 100, "raman_active": false, "kinetic_energy": "O 83%, Ge 17%", "motion": "stretches Ge–O"}, {"frequency_cm-1": 758, "symmetry": "Ag", "relative_intensity": null, "raman_active": true, "kinetic_energy": "O 81%, Ge 19%", "motion": "stretches Ge–O antisymmetrically"}, {"frequency_cm-1": 762, "symmetry": "Au", "relative_intensity": 47, "raman_active": false, "kinetic_energy": "O 82%, Ge 18%", "motion": "stretches Ge–O"}, {"frequency_cm-1": 764, "symmetry": "Au", "relative_intensity": 11, "raman_active": false, "kinetic_energy": "O 82%, Ge 18%", "motion": "stretches Ge–O"}, {"frequency_cm-1": 769, "symmetry": "Ag", "relative_intensity": null, "raman_active": true, "kinetic_energy": "O 80%, Ge 20%", "motion": "stretches Ge–O antisymmetrically"}, {"frequency_cm-1": 771, "symmetry": "Au", "relative_intensity": 17, "raman_active": false, "kinetic_energy": "O 79%, Ge 20%", "motion": "stretches Ge–O antisymmetrically"}, {"frequency_cm-1": 778, "symmetry": "Ag", "relative_intensity": null, "raman_active": true, "kinetic_energy": "O 83%, Ge 17%", "motion": "stretches Ge–O"}, {"frequency_cm-1": 788, "symmetry": "Au", "relative_intensity": 1, "raman_active": false, "kinetic_energy": "O 80%, Ge 19%", "motion": "stretches Ge–O antisymmetrically"}, {"frequency_cm-1": 790, "symmetry": "Ag", "relative_intensity": null, "raman_active": true, "kinetic_energy": "O 86%", "motion": "stretches Ge–O"}, {"frequency_cm-1": 794, "symmetry": "Au", "relative_intensity": 4, "raman_active": false, "kinetic_energy": "O 96%", "motion": "stretches Ge–O"}, {"frequency_cm-1": 795, "symmetry": "Ag", "relative_intensity": null, "raman_active": true, "kinetic_energy": "O 94%", "motion": "stretches Ge–O"}, {"frequency_cm-1": 798, "symmetry": "Au", "relative_intensity": 5, "raman_active": false, "kinetic_energy": "O 96%", "motion": "stretches Ge–O"}, {"frequency_cm-1": 800, "symmetry": "Ag", "relative_intensity": null, "raman_active": true, "kinetic_energy": "O 93%", "motion": "stretches Ge–O"}, {"frequency_cm-1": 800, "symmetry": "Au", "relative_intensity": 0, "raman_active": false, "kinetic_energy": "O 93%", "motion": "stretches Ge–O"}, {"frequency_cm-1": 803, "symmetry": "Ag", "relative_intensity": null, "raman_active": true, "kinetic_energy": "O 93%", "motion": "stretches Ge–O"}, {"frequency_cm-1": 807, "symmetry": "Au", "relative_intensity": 3, "raman_active": false, "kinetic_energy": "O 93%", "motion": "stretches Ge–O"}, {"frequency_cm-1": 809, "symmetry": "Ag", "relative_intensity": null, "raman_active": true, "kinetic_energy": "O 92%", "motion": "stretches Ge–O"}, {"frequency_cm-1": 812, "symmetry": "Ag", "relative_intensity": null, "raman_active": true, "kinetic_energy": "O 93%", "motion": "stretches Ge–O"}, {"frequency_cm-1": 813, "symmetry": "Au", "relative_intensity": 3, "raman_active": false, "kinetic_energy": "O 92%", "motion": "stretches Ge–O"}, {"frequency_cm-1": 816, "symmetry": "Au", "relative_intensity": 28, "raman_active": false, "kinetic_energy": "O 81%, Ge 19%", "motion": "stretches Ge–O antisymmetrically"}, {"frequency_cm-1": 822, "symmetry": "Au", "relative_intensity": 0, "raman_active": false, "kinetic_energy": "O 81%, Ge 19%", "motion": "stretches Ge–O antisymmetrically"}, {"frequency_cm-1": 824, "symmetry": "Ag", "relative_intensity": null, "raman_active": true, "kinetic_energy": "O 83%, Ge 17%", "motion": "stretches Ge–O antisymmetrically"}, {"frequency_cm-1": 827, "symmetry": "Ag", "relative_intensity": null, "raman_active": true, "kinetic_energy": "O 89%", "motion": "stretches Ge–O"}, {"frequency_cm-1": 829, "symmetry": "Au", "relative_intensity": 0, "raman_active": false, "kinetic_energy": "O 91%", "motion": "stretches Ge–O"}, {"frequency_cm-1": 850, "symmetry": "Ag", "relative_intensity": null, "raman_active": true, "kinetic_energy": "O 77%, Ge 23%", "motion": "stretches Ge–O antisymmetrically"}]}, "structure": {"cell": {"a": 8.664, "b": 9.956, "c": 11.178, "alpha": 73.93, "beta": 89.95, "gamma": 77.87}, "sites": [["Sr", "2i", 0.0681, 0.1484, 0.1562], ["Sr", "2i", 0.1011, 0.1488, 0.5155], ["Sr", "2i", 0.2483, 0.4979, 0.0105], ["Sr", "2i", 0.2486, 0.5023, 0.5087], ["Sr", "2i", 0.4153, 0.8501, 0.3371], ["Sr", "2i", 0.4237, 0.8425, 0.9858], ["Ge", "2i", 0.0032, 0.4952, 0.7507], ["Ge", "2i", 0.1056, 0.7909, 0.2165], ["Ge", "2i", 0.2406, 0.2034, 0.861], ["Ge", "2i", 0.2546, 0.7949, 0.7108], ["Ge", "2i", 0.4, 0.2037, 0.359], ["Ge", "2i", 0.4972, 0.5068, 0.7487], ["O", "2i", 0.0037, 0.5866, 0.86], ["O", "2i", 0.0426, 0.4141, 0.4035], ["O", "2i", 0.0774, 0.8963, 0.635], ["O", "2i", 0.0903, 0.1094, 0.8434], ["O", "2i", 0.1234, 0.6265, 0.178], ["O", "2i", 0.1308, 0.7631, 0.3757], ["O", "2i", 0.1849, 0.3684, 0.7403], ["O", "2i", 0.2308, 0.8965, 0.1409], ["O", "2i", 0.2436, 0.76, 0.8708], ["O", "2i", 0.2507, 0.2393, 0.0035], ["O", "2i", 0.2732, 0.1024, 0.3294], ["O", "2i", 0.3148, 0.6288, 0.6745], ["O", "2i", 0.3675, 0.2398, 0.5009], ["O", "2i", 0.3836, 0.3672, 0.2382], ["O", "2i", 0.4015, 0.8937, 0.6467], ["O", "2i", 0.42, 0.0971, 0.8444], ["O", "2i", 0.4539, 0.5865, 0.3588], ["O", "2i", 0.4949, 0.4154, 0.903]], "relaxed_in": "r²SCAN", "starting_structure": "a measured one from the Crystallography Open Database"}, "ground_state": {"method": "r²SCAN", "program": "dft", "energy_above_hull_meV_per_atom": 0, "magnetic_order": "none"}, "notes_on_the_results": {"notes": ["The Born charges, as means over directions and each element's atoms, are 2.49 for Sr, 2.99 for Ge and −1.83 for O. A line's dipole needn't follow from the mean Born charges, since their principal values run from −2.77 to −1.09 for O."]}, "run_times": {"this_property": ["r²SCAN DFPT Γ-point phonons, permittivity and Born charges with their ground state (60 atoms, 12 k-points, further k-points of its own for the field's response): 6.8 min on 16 vCPUs (AMD EPYC)."]}}